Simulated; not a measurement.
{"formula": "GdScCCl2", "space_group": "P3m1", "property": "relaxed structure and formation energy", "method": {"name": "r²SCAN+rVV10", "program": "dft", "known_error": "On layered crystals in our tests, it missed measured formation enthalpies by 0.08 eV per atom and volumes by 1.9% on average. Its competing phases and elements may have used any of our builds. Put on one zero, their energies agreed within 0.13 meV per atom in nine of ten, but about one magnetic run in fifty ended in another state."}, "notes": ["A learned potential took the relaxation's first steps, and DFT finished it. No distortion of lower symmetry was looked for, except any that an order of spins or orbitals brings, so the crystal may be unstable against one.", "The hull is built from a list of measured and predicted phases of these elements, in the same method. Most of those were relaxed by a learned potential and then loosely by DFT, which in a few left the potential's cell as it was.", "In our tests the cohesive energies of 22 transition metals missed by 0.4 eV per atom on average, and a compound carries its elements' errors in proportion.", "A label such as Cl1 counts that element's sites, in the structure's order.", "Our list of phases has no other structure of this formula, so none was compared.", "r²SCAN+rVV10 can choose the wrong magnetic order, or give one to a crystal that really has none."], "caution": "Some of these results are doubtful; see the notes after them.", "values": {"formation_energy_eV_per_atom": -1.781, "energy_above_hull_meV_per_atom": 46, "cohesive_energy_eV_per_atom": 5.55, "band_gap_eV": 0.85, "gap_is_direct": false, "least_direct_gap_eV": 1.02, "density_g_per_cm3": 4.69, "volume_Å3_per_atom": 20.21, "magnetic_order": "ferromagnetic", "kind_of_order_is_decided_in_this_method": false, "net_moment_μB_per_formula_unit": 7.0, "dimensions_of_bonding": 2, "is_polar": true, "nearest_neighbours_Å": {"Sc–C": 2.41, "Gd–C": 2.49, "Sc–Cl": 2.61, "Gd–Cl": 2.77}, "neighbours": {"Gd": "3 C at 2.49 Å and 3 Cl at 2.77 Å [GdC₃Cl₃ octahedron, angles 81 to 93°]", "Sc": "3 C at 2.41 Å and 3 Cl at 2.61 Å [ScC₃Cl₃ octahedron, angles 87 to 96°]", "C": "3 Sc at 2.41 Å and 3 Gd at 2.49 Å", "Cl1": "3 Sc at 2.61 Å", "Cl2": "3 Gd at 2.77 Å"}, "shortest_distances_of_other_pairs_Å": {"Gd–Sc": 3.33, "Gd–Gd": 3.59, "Sc–Sc": 3.59}, "lowest_mixture_of_other_formulas": [{"formula": "Sc2CCl2", "space_group": "R-3m", "share_of_atoms": 0.5, "formation_energy_eV_per_atom": -1.878, "structure_is_by_analogy": true}, {"formula": "Gd6C3Cl5", "space_group": "C2/m", "share_of_atoms": 0.28, "formation_energy_eV_per_atom": -1.663}, {"formula": "Gd4C2Cl5", "space_group": "Immm", "share_of_atoms": 0.22, "formation_energy_eV_per_atom": -1.919, "structure_is_by_analogy": true}], "energy_above_that_mixture_meV_per_atom": 46}, "structure": {"cell": {"a": 3.587, "c": 9.064}, "sites": [["Gd", "1a", 0, 0, 0], ["Sc", "1b", "1/3", "2/3", 0.2874], ["C", "1c", "2/3", "1/3", 0.1521], ["Cl", "1a", 0, 0, 0.463], ["Cl", "1b", "1/3", "2/3", 0.7979]], "relaxed_in": "r²SCAN+rVV10", "before_relaxation": {"source": "a calculated one from the Open Quantum Materials Database", "space_group": "P3m1", "cell": {"a": 3.606, "c": 9.473}, "sites": [["Gd", "1a", 0, 0, 0], ["Sc", "1b", "1/3", "2/3", 0.2757], ["C", "1c", "2/3", "1/3", 0.1461], ["Cl", "1a", 0, 0, 0.4452], ["Cl", "1b", "1/3", "2/3", 0.8066]]}}, "notes_on_the_results": {"notes": ["Through its 3 C and 3 Cl, Gd shares edges with 6 Gd and 3 Sc, and corners with 3 Sc. Through its 3 C and 3 Cl, Sc shares edges with 3 Gd and 6 Sc, and corners with 3 Gd.", "The strongest bonds, judged by their lengths, form layers, and the shortest contact between those is Cl–Cl at 3.67 Å.", "The formation energy is relative to ferromagnetic hcp Gd, hcp Sc (ferromagnetic in r²SCAN+rVV10, unlike the real metal; the moments lower that metal by about 40 meV per Sc atom), graphite and Cl₂ molecules.", "The magnetic order is undecided, since the lowest states are too close to rank with confidence.", "The gap depends on the order: in r²SCAN+rVV10 and on the same k-points, another state, with opposed spins and no net moment, has a gap that is 0.05 eV wider.", "The band gap is indirect, from Γ to M. Both edges of the gap belong to the majority spin. The least direct gap within one spin lies at M.", "At its size, the gap in r²SCAN+rVV10 is typically 20 to 40% too narrow, by our tests, and can be under half the real one."]}, "run_times": {"relaxation_and_ground_state": ["The learned potential PET-OMat, first guess at the structure, which DFT may not use (5 atoms): 13 s on 4 vCPUs (Intel Xeon).", "r²SCAN+rVV10 single point, 5 runs (spin-polarised): from 6 s (5 atoms, 256 k-points, light settings) to 18 s (5 atoms, 144 k-points) on 4 vCPUs, summing to 58 s.", "r²SCAN+rVV10 single point, 4 runs (spin-polarised, light settings): from 12 s (10 atoms, 128 k-points) to 34 s (20 atoms, 64 k-points) on 16 vCPUs (Intel Xeon), summing to 91 s.", "r²SCAN+rVV10 relaxation (5 atoms, 192 k-points, spin-polarised, 7 steps): 14 s on 4 vCPUs (AMD EPYC).", "r²SCAN+rVV10 relaxation, 4 runs (spin-polarised): from 9 s (10 atoms, 288 k-points, 2 steps) to 91 s (20 atoms, 144 k-points, 4 steps) on 16 vCPUs, summing to 2.3 min.", "r²SCAN+rVV10 single point with band energies (5 atoms, 576 k-points, bands at 139 k-points, spin-polarised): 11 s on 16 vCPUs (Intel Xeon).", "r²SCAN+rVV10 single point with band energies, 2 runs (5 atoms, 576 k-points, spin-polarised): 11 s (bands at 20 k-points) and 11 s (bands at 11 k-points) on 4 vCPUs (AMD EPYC).", "Together these used 72 vCPU-minutes."]}}